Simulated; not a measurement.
{"formula": "Ca3InAs3", "space_group": "Pnma", "property": "Bader charges", "method": {"name": "r²SCAN+rVV10, with Bader's analysis of the density", "program": "our DFT code", "known_error": "In our tests on over 100 crystals, our DFT code's and VASP's mean charges of an element differed by 0.01 e in the median, and by about 0.3 e at most, in perchlorates, where our DFT code's match a calculation with all the electrons."}, "notes": ["Sites are numbered by element in the order of the structure's list, and are given only where an element's atoms differ by 0.05 e or more.", "A Bader charge is not an oxidation state: in a salt it's usually smaller, and in an alloy it also counts how the atoms share the space.", "Our own script averages the atoms' charges, and gives any maximum of the density on a bond between two like atoms of a non-metal or metalloid to those atoms."], "caution": "The crystal's structure or ground state is in some doubt; see the notes after the results.", "structure": {"cell": {"a": 12.276, "b": 4.255, "c": 13.707}, "sites": [["Ca", "4c", 0.0619, 0.25, 0.1053], ["Ca", "4c", 0.2694, 0.25, 0.2871], ["Ca", "4c", 0.3448, 0.25, 0.0037], ["In", "4c", 0.0548, 0.25, 0.6999], ["As", "4c", 0.0506, 0.25, 0.3666], ["As", "4c", 0.108, 0.25, 0.8897], ["As", "4c", 0.2581, 0.25, 0.6261]], "relaxed_in": "r²SCAN+rVV10", "starting_structure": "a calculated one from the Alexandria database"}, "values": {"mean_charges_e": {"Ca": 1.43, "In": 0.59, "As": -1.63}, "charges_of_unlike_sites_e": {"As1": -1.48, "As2": -1.7, "As3": -1.7}, "mean_basin_volumes_Å3": {"Ca": 14.6, "In": 21.7, "As": 37.8}}, "ground_state": {"method": "r²SCAN+rVV10", "program": "our DFT code", "energy_above_hull_meV_per_atom": 0, "magnetic_order": "none"}, "notes_on_the_results": {"notes": ["The remaining notes are on the crystal's structure and ground state.", "At its size, the gap in r²SCAN+rVV10 is typically 20 to 40% too narrow, by our tests, and can be under half the real one."]}, "run_times": {"this_property": ["Our DFT code, r²SCAN+rVV10 single point with Bader charges (28 atoms, 81 k-points): 40 s on 16 vCPUs (AMD EPYC)."]}}